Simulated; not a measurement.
{"formula": "YP", "space_group": "Fm-3m", "property": "Seebeck coefficient against doping and temperature", "of": {"carriers": "holes"}, "method": {"name": "Boltzmann equation at a constant relaxation time, on HSE06's bands with spin–orbit coupling, as our own script fitted them to its levels and r²SCAN's", "program": "The DFT code and BoltzTraP2 26.3.1", "known_error": "In our tests on five undoped semimetals at 300 K, it had the wrong sign in two, and missed the measured coefficients by 8 to 79 μV/K, while it gave another, Fe₂VAl, a false gap of about 1 eV. In later tests with the DFT code on ScAs and WSi₂, whose bands overlap by over 1 eV, it had the right signs, and missed their small coefficients by up to 7 μV/K. Our only test on a doped crystal whose bands overlap by over 0.1 eV in r²SCAN was Cu₃SbSe₄, which is really a semiconductor, and there it missed measured coefficients by up to 370 μV/K."}, "notes": ["BoltzTraP2 interpolated the bands from 413 k-points that symmetry leaves distinct, and misses further points near the edges by about 1 meV.", "Each mass is that of one parabolic band with as many holes and the same conductivity or Seebeck coefficient. Those are of the holes alone, and count the undoped crystal's own among them.", "While one sign of carrier conducts, the coefficient depends on how the relaxation time changes with energy, and not on its length. The second set of values has scattering in proportion to the density of states, which in doped crystals missed measurements by more, nearly always falling short, and sometimes had the wrong sign. Among undoped semimetals it had the measured sign in CoSi, NbP, NbAs, TaAs and ScAs, but on r²SCAN's bands not in Fe₂VAl.", "Doping only moves the Fermi level in the static crystal's bands, which is crude at 10²¹ per cm³. Phonon drag and polarons are left out, and whether the crystal can be so doped or so heated isn't calculated."], "caution": "Some of these results are doubtful; see the notes after them.", "structure": {"cell": {"a": 5.683}, "sites": [["Y", "4a", 0, 0, 0], ["P", "4b", 0.5, 0.5, 0.5]], "relaxed_in": "r²SCAN", "starting_structure": "a measured one from the Crystallography Open Database"}, "values": {"net_doping_per_cm3": [1e+18, 1e+19, 1e+20, 1e+21], "seebeck_coefficient_microvolt_per_K": {"300 K": [-9, -9, -3, 18], "600 K": [-16, -15, -5, 36], "900 K": [-20, -19, -6, 52]}, "seebeck_coefficient_with_scattering_by_density_of_states_microvolt_per_K": {"300 K": [-9, -8, -3, 2], "600 K": [-15, -15, -5, 6], "900 K": [-20, -19, -10, 10]}, "conductivity_over_relaxation_time_1e18_per_ohm_m_s": {"300 K": [38, 38, 37, 80], "600 K": [41, 41, 40, 79], "900 K": [45, 45, 44, 79]}, "undoped_seebeck_coefficient_microvolt_per_K": {"300 K": -9, "600 K": -16, "900 K": -21}, "undoped_seebeck_coefficient_with_scattering_by_density_of_states_microvolt_per_K": {"300 K": -9, "600 K": -16, "900 K": -20}, "undoped_conductivity_over_relaxation_time_1e18_per_ohm_m_s": {"300 K": 38, "600 K": 41, "900 K": 45}, "undoped_carriers_of_each_sign_per_cm3": {"300 K": 1.4e+20, "600 K": 1.6e+20, "900 K": 1.8e+20}, "fermi_level_below_the_valence_band_top_eV": {"300 K": [0.24, 0.24, 0.28, 0.64], "600 K": [0.24, 0.24, 0.28, 0.63], "900 K": [0.24, 0.24, 0.28, 0.62]}, "conductivity_mass_in_electron_masses": {"300 K": [0.26, 0.26, 0.27, 0.35], "600 K": [0.27, 0.27, 0.27, 0.36], "900 K": [0.28, 0.28, 0.29, 0.36]}, "seebeck_mass_in_electron_masses": {"300 K": [0.5, 0.5, 0.51, 0.61], "600 K": [0.5, 0.5, 0.52, 0.62], "900 K": [0.52, 0.52, 0.53, 0.63]}, "highest_power_factor_over_relaxation_time_1e10_W_per_m_K2_s": {"300 K": 2.9, "600 K": 11, "900 K": 21}, "doping_at_that_power_factor_per_cm3": {"300 K": 7e+20, "600 K": 1e+21, "900 K": 1e+21}, "seebeck_coefficient_at_that_power_factor_microvolt_per_K": {"300 K": 22, "600 K": 36, "900 K": 52}, "overlap_of_these_bands_eV": 0.43}, "ground_state": {"method": "r²SCAN", "program": "dft", "energy_above_hull_meV_per_atom": 0, "magnetic_order": "none"}, "notes_on_the_results": {"notes": ["The bands are r²SCAN's, corrected by a fit to HSE06's own levels at 58 k-points. Near the edges the fit misses a point that is left out of it by about 1 meV, on average.", "The bands have an overlap of 0.43 eV, against an overlap of 0.56 eV in r²SCAN with spin–orbit coupling. A narrow gap or an overlap can change much with the method, and these results with it.", "Within 0.3 eV of their top, the valence bands have maxima at Γ (one valley, shared by 2 bands) and at Γ (one valley, 0.11 eV lower).", "If the real crystal has a gap, even HSE06 may leave it too narrow or closed, since the structure was relaxed without one, which can move the bonds that set it.", "The undoped crystal's own electrons and holes change the coefficient by 10 μV/K or more up to 10²⁰ per cm³ at 300 K, up to 10²⁰ at 600 K and up to 10²⁰ at 900 K, and the second set's often at heavier doping and lower temperature too. Those values, of which some even have their sign reversed, hang on the overlap, and on giving electrons and holes the same relaxation time.", "The undoped values hang on the overlap, and the coefficient above all on the assumption that electrons and holes have the same relaxation time.", "The highest power factor is sought among the dopings of 10¹⁷ to 10²¹ per cm³ that give the coefficient the carriers' own sign, and leave the Fermi level within 0.5 eV of the overlap. At 600 and 900 K it is still rising at one of those limits. At 300, 600 and 900 K its coefficient is under 100 μV/K in size, so the carriers' own conduction of heat would leave a poor thermoelectric."]}, "run_times": {"this_property": ["r²SCAN+SOC single point with band energies, 6 runs (2 atoms, 10×10×10 k-mesh): from 5 s (bands at 46 k-points) to 13 s (bands at 239 k-points) on 4 vCPUs (AMD EPYC), summing to 47 s.", "Gaussian-process model of a hybrid's correction to the bands, 3 runs: 2 s each on 4 vCPUs (AMD EPYC), summing to 6 s.", "HSE06+SOC single point with band energies, 2 runs (2 atoms, 5×5×5 k-mesh, light settings): 60 s (bands at 20 k-points) and 78 s (bands at 28 k-points) on 16 vCPUs (AMD EPYC).", "BoltzTraP2, band interpolation and Boltzmann transport (2 atoms, 4 bands, 413 irreducible k-points): 28 s on 4 vCPUs (AMD EPYC).", "BoltzTraP2, band interpolation and search for valleys (2 atoms, 4 bands, 413 irreducible k-points): 48 s on 4 vCPUs (AMD EPYC).", "Together these used 45 vCPU-minutes."]}}